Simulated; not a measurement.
{"formula": "Sc6GeS5", "space_group": "C2/m", "property": "surface energy and work function", "of": {"face": "(1 3 1)", "termination": "Sc6GeS5, with Sc6GeS5 at 2.63 Å beneath it as cut"}, "method": {"name": "r²SCAN on a slab", "program": "dft", "known_error": "In our r²SCAN tests, work functions were 0.2 eV too low on average and up to 0.7 (37 faces of 16 crystals), and five elements' mean surface energies within 21% of measurement; compounds' are untested."}, "notes": ["The surface stress is rough: in our test on one face of a metal, it went from 0.8 to 1.9 N/m with the mesh and the thickness.", "The cut breaks 12.0 Sc–S (2.63 to 2.64 Å) and 2.4 Sc–Ge (2.62 Å) bonds per nm², for the two new faces together.", "The slab is bare and stoichiometric. A learned potential (PET-OMat) chose its cut and starting positions, from which r²SCAN relaxed it. A reconstruction may have been missed, and no other thickness was tried."], "structure": {"cell": {"a": 6.452, "b": 11.171, "c": 6.451, "beta": 109.49}, "sites": [["Sc", "4i", 0.25, 0, 0.7514], ["Sc", "8j", 0.2507, 0.3341, 0.7507], ["Ge", "2a", 0, 0, 0], ["S", "2d", 0, 0.5, 0.5], ["S", "4g", 0, 0.3332, 0], ["S", "4h", 0, 0.1674, 0.5]], "relaxed_in": "r²SCAN", "starting_structure": "a calculated one from the Alexandria database", "slab": {"atoms": 48, "thickness_A": 10.5, "surface_cell": {"a": 8.33, "b": 10.54, "gamma": 71.6}}}, "values": {"surface_energy_J_per_m2": 0.67, "work_function_eV": 2.98, "tensile_surface_stress_averaged_over_directions_N_per_m": 1.7, "outer_atoms_move_out_from_slab_middle_A": {"Sc": -0.18, "S": 0.08, "Ge": 0.28}}, "ground_state": {"method": "r²SCAN", "program": "dft", "energy_above_hull_meV_per_atom": 7, "magnetic_order": "none"}, "run_times": {"this_property": ["The learned potential PET-OMat, first guess at the structure, which DFT may not use (12 atoms): 7 s on 4 vCPUs (AMD EPYC).", "The learned potential PET-OMat, screening and relaxations of candidate slabs, 3 runs (at most 112 atoms): from 24 s (1 face) to 2.8 min (17 faces) on 16 vCPUs, summing to 3.6 min.", "r²SCAN relaxation in a fixed cell, 3 runs (cell with vacuum): from 27 s (24 atoms, 36 k-points, 5 steps) to 52 s (48 atoms, 20 k-points, 4 steps) on 16 vCPUs (AMD EPYC), summing to 2.1 min.", "r²SCAN single point, 6 runs: from 26 s (12 atoms, 1,000 k-points) to 70 s (48 atoms, 42 k-points, cell with vacuum) on 16 vCPUs (AMD EPYC), summing to 4.6 min.", "Together these used 2.8 vCPU-hours.", "These runs were for 3 cuts of its faces together."]}}